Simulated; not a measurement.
{"formula": "NaPaF5", "space_group": "C2/c", "property": "band gap", "method": {"name": "HSE06, without phonons or spin–orbit coupling", "program": "dft", "known_error": "We have no test on such magnets, and in our tests on four magnetic dioxides of actinides HSE06 missed the measured gap by 0.3 eV on average."}, "notes": ["Spin–orbit coupling, which is left out, splits a partly filled f shell, and may change this gap markedly.", "Coordinates of k are in the reciprocal axes of the conventional cell.", "The remaining notes are on the crystal's structure and ground state.", "Few compounds of Pa have been made, so a missing competing phase is likelier than usual.", "A partly filled 5f shell has several states in r²SCAN, and a calculation can end in one that is up to 0.1 eV per atom above the lowest, with another gap and another ranking of the magnetic orders.", "r²SCAN puts the filled 5f levels of protactinium too high and the empty ones too low, so the real gap may be much wider than r²SCAN's, as it was by 1.5 to 2 eV in our tests of three dioxides.", "r²SCAN can choose the wrong magnetic order, or give one to a crystal that really has none."], "caution": "The crystal's structure or ground state is in some doubt; see the notes after the results.", "structure": {"cell": {"a": 9.448, "b": 7.254, "c": 7.819, "beta": 113.02}, "sites": [["Na", "4a", 0, 0, 0], ["Pa", "4e", 0, 0.4422, 0.25], ["F", "4e", 0, 0.1378, 0.25], ["F", "8f", 0.0094, 0.3298, 0.9594], ["F", "8f", 0.2449, 0.4495, 0.3635]], "relaxed_in": "r²SCAN", "starting_structure": "a calculated one from the Alexandria database"}, "values": {"band_gap_eV": 3.51, "gap_type": "direct", "valence_top_at": "Γ", "conduction_bottom_at": "Γ", "least_direct_gap_eV": 3.51, "band_gap_with_spin_orbit_eV": null, "sizes_of_the_largest_moments_within_atomic_spheres_μB": {"Pa": 0.77}}, "ground_state": {"method": "r²SCAN", "program": "dft", "energy_above_hull_meV_per_atom": 61, "band_gap_eV": 1.33, "band_gap_with_spin_orbit_eV": 1.09, "magnetic_order": "antiferromagnetic"}, "notes_on_the_results": {"notes": ["The valence bands are as high at the zone-boundary point k = (0, 0, 0.5), to within 0.01 eV.", "HSE06 with spin–orbit coupling isn't set up here for magnets. The change that the coupling makes in r²SCAN would leave a gap of 3.27 eV, but what it does to this partly filled shell there needn't hold in HSE06.", "The remaining notes are on the crystal's structure and ground state.", "The ground state's moments on protactinium are the spins alone, without the orbital moments that spin–orbit coupling brings. The real moments on protactinium, and their order, may be quite different, or they may vanish."]}, "run_times": {"this_property": ["HSE06 single point with band energies, 2 runs (14 atoms, 45 k-points, bands at 5 k-points, spin-polarised): 4.0 to 6.0 min each on 16 vCPUs (Intel Xeon).", "PBEsol+U single point, 2 runs (14 atoms, 12 k-points, spin-polarised): 27 to 31 s each on 4 vCPUs (Intel Xeon).", "PBEsol+U search for the lowest filling of the orbitals (14 atoms, 12 k-points, spin-polarised, light settings): 67 s on 4 vCPUs (Intel Xeon).", "Together these used 2.8 vCPU-hours."]}}